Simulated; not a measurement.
{"formula": "C13H11FeNO", "space_group": "P-1", "property": "Mössbauer parameters", "of": {"nucleus": "57Fe"}, "method": {"name": "r²SCAN+rVV10", "program": "dft", "known_error": "In our tests its isomer shifts missed 37 measured ones by 0.07 mm/s on average, and its splittings were typically a quarter off, but far more in FeSi, FeP and FeSe and where d orbitals are nearly degenerate."}, "notes": ["The parameters are for atoms at rest. Velocities are for the γ ray of 14.41 keV. The splitting has the sign of eQVzz, for the excited level's tabulated quadrupole moment Q of +160 mb (Stone, IAEA, INDC(NDS)-0833, 2021).", "The isomer shift is against α-iron, at room temperature, from the density at the nucleus by a straight line that is fitted to the measured shifts of 37 sites.", "The remaining notes are on the crystal's structure and ground state.", "In a crystal of molecules, the gap in r²SCAN+rVV10 was typically 35 to 45% narrower than by G₀W₀ in our tests."], "structure": {"cell": {"a": 5.645, "b": 6.819, "c": 13.834, "alpha": 96.8, "beta": 99.26, "gamma": 105.46}, "sites": [["N", "2i", 0.1572, 0.3093, 0.026], ["H", "2i", -0.027, 0.2348, 0.6676], ["H", "2i", 0.0394, 0.8276, 0.7156], ["H", "2i", 0.1197, 0.6214, 0.5689], ["H", "2i", 0.114, 0.8637, 0.5394], ["H", "2i", 0.143, 0.9282, 0.2069], ["H", "2i", 0.1531, 0.4285, 0.8593], ["H", "2i", 0.1718, 1.0046, 0.9091], ["H", "2i", 0.2164, 0.5069, 0.2936], ["H", "2i", 0.2638, 0.7122, 0.4706], ["H", "2i", 0.3253, 0.8395, 0.0453], ["H", "2i", 0.3577, 0.2779, 0.5733], ["Fe", "2i", 0.4182, 0.1949, 0.7692], ["C", "2i", 0.165, 0.3225, 0.6999], ["C", "2i", 0.2285, 0.8943, 0.758], ["C", "2i", 0.2277, 0.7569, 0.5436], ["C", "2i", 0.2581, 0.4206, 0.8008], ["C", "2i", 0.3027, 0.3946, 0.0977], ["C", "2i", 0.2982, 0.9885, 0.8598], ["C", "2i", 0.3377, 0.9722, 0.2013], ["C", "2i", 0.3705, 0.3424, 0.6501], ["C", "2i", 0.4052, 0.5478, 0.2804], ["C", "2i", 0.4354, 0.9287, 0.1156], ["C", "2i", 0.4547, 0.9163, 0.7195], ["C", "2i", 0.4739, 0.4975, 0.1866], ["C", "2i", 0.4713, 0.8538, 0.6164], ["O", "2i", 0.3249, 0.1229, 0.4084]], "relaxed_in": "r²SCAN+rVV10", "starting_structure": "a measured one from the Crystallography Open Database"}, "values": {"sites": {"Fe": {"isomer_shift_mm_per_s": 0.39, "quadrupole_splitting_mm_per_s": 1.75, "Vzz_1e21_V_per_m2": 10.4, "asymmetry": 0.25, "Vzz_axis": "at 33° to its shortest bond (to C)"}}}, "ground_state": {"method": "r²SCAN+rVV10", "program": "dft", "energy_above_hull_meV_per_atom": 240, "magnetic_order": "none"}, "notes_on_the_results": {"notes": ["By Löwdin's projections, Fe's d orbitals hold 6.87 electrons, and dxy + dx²−y² − (dxz + dyz)/2 − dz² is +0.59, with z along the axis of Vzz. These counts move charge from anions to cations, so they compare only between sites with like neighbours, and to about 0.03 electron. A positive imbalance makes Vzz more positive, but uneven p orbitals, which aren't counted, often outweigh it."]}, "run_times": {"this_property": ["r²SCAN+rVV10 single point with electric field gradients (54 atoms, 96 k-points): 36 s on 16 vCPUs (Intel Xeon).", "r²SCAN+rVV10 single point (54 atoms, 96 k-points): 1.9 min on 16 vCPUs (Intel Xeon).", "Together these used 41 vCPU-minutes."]}}